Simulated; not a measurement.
{"property": "formation energy and charge levels of a defect in a 2D semiconductor or insulator", "host": "monolayer BiOCl (matlockite type)", "formula": "BiOCl", "defect": "In on a site of Bi", "symbol": "In_Bi", "series": ["Atoms on a site of Bi, in monolayer BiOCl, with what is put in changing", "Monolayers with In on the site of a cation, with the host changing"], "method": "Plane-wave PAW DFT in our DFT code, on a free-standing monolayer that repeats only in its plane, with no symmetry and no vibrations. r²SCAN+rVV10 made 72 rough relaxations in a cell of 54 sites at one k-point, from different sites, remade bonds, random moves and net spins, and from the lowest neutral shapes among 120 relaxations in the learned potential PET-MAD and in another. r²SCAN+rVV10 relaxed the lowest few at each charge in the main cell of 150 sites at Γ, and HSE06, which has no dispersion here, relaxed the lowest few of those, and each charge's shape at the next. r²SCAN+rVV10 also tried HSE06's lowest. rev-vdW-DF2 relaxed only r²SCAN+rVV10's lowest, or failing that HSE06's. Each of these three functionals has its own lattice, which is held. Forces were brought under 0.025 eV/Å. The charges from −2 to +2 were tried. The screened hybrid is a single point on HSE06's structure. It is r²SCAN with a share of exact exchange that follows the sheet's calculated screening, from 16% at short range to 100% at long range. Spin–orbit coupling is only in the values that name it, which are single points with any moment along the normal. Each listed charge's lowest state in the main cell was tested by our DFT code's search for lower electronic states. A charged cell is corrected to a lone defect by our own form of the dielectric-slab correction (after Komsa and others, Phys. Rev. X 4, 031044), with r²SCAN+rVV10's static polarisabilities and the far atoms' potentials.", "lab_check_and_known_error": "This kind missed its lab check for levels, sites and ionisation energies, and passed it for the type of doping. The levels were measured by tunnelling in Mo and W dichalcogenides on substrates, while these sheets are free, and are themselves uncertain by 0.1 to 0.35 eV. With spin–orbit shifts added, HSE06's one-electron levels missed 21 measured depths by 0.30 eV on average (14% of the gap, against a mark of 10%), mostly by being shallower, and ordered 87% of clearly different pairs rightly. Its charge transition levels missed 12 by 0.29 eV (15%), the screened hybrid's by 0.27 (14%), and both ordered only 55% rightly. HSE06 had the measured type of doping in 24 of 26 cases, and the site, shape or spin in 10 of 14, some of them measured on thicker crystals, and two hosts' ionisation energies missed by 3% on average. Before doubtful measurements were set aside those were 25 of 29, 10 of 15 and, for three hosts, 6%. No formation energy was checked against a measurement. In r²SCAN+rVV10, and mostly in Mo and W dichalcogenides, a cell about twice as large moved formation energies and levels by 0.02 eV on average (under 1% of the mean energy or gap), though a shallow carrier's can move by 0.2. In that functional VASP repeated 49 formation energies to 0.02 eV on average (0.7% of their mean size), and 99 levels to under 0.01 eV (0.3% of the gap). In 59 cases from across this kind, a search with three times the starts found an HSE06 state that was over 0.1 eV lower (4% of a typical gap) at 10 of 195 charges, by up to 0.85 eV, though at none in a Mo or W dichalcogenide.", "definitions": "A defect counts as named while its guests stay near their sites and no other atom leaves its own by most of a bond. Other defects of the same atoms, such as swaps, weren't searched in full. Charge transition levels are thermodynamic, between the lowest shapes and spins found at each charge, and include the weakly screened energy of charging a sheet in vacuum. Of the band gaps, only the screened hybrid's and G₀W₀'s have that energy too, so a level just beyond another method's edge (a negative depth) can be inside a free sheet's gap. The screened hybrid's depths can be a few tenths of an eV too large, as its gap is mostly wider than G₀W₀'s and lacks spin–orbit coupling. A substrate or a dielectric would narrow the gap, and make donors and acceptors shallower. A carrier spreads over the cell if its mean weight on the outer half of the atoms is over 60% of that on all. A charge that is only such a carrier isn't counted, and a method that doesn't hold a charge has no value for its levels. A defect that is positive at mid-gap acts as a donor, and one that is negative as an acceptor, while a neutral one may still be a deep trap. There two charges are given where a level lies within 0.1 eV, and a neutral defect's spread carrier counts as given up. The screening length is 2π times the in-plane polarisability. One-electron levels are Kohn–Sham eigenvalues above that method's valence band, aligned by the far atoms with no charge correction. They're among the ten bands on either side of the last filled one, less those that spread over the cell. Without spin or spin–orbit coupling each holds two electrons. HSE06's solid reservoirs have r²SCAN+rVV10's cells, which are scaled to its own minimum unless they hold layers, chains or molecules. In a limit that is rich in one of the host's elements, the monolayer sets the other's, and no further compound is considered. A method in which the monolayer is unstable against its elements has no such limits. Heights count from the bent sheet, and nearest atoms are in Å from the defect's middle, with z along the normal. Moments are Hirshfeld's. A small v is a vacancy.", "notes": ["In HSE06 the level to the charge +1 lies well inside the valence band, and isn't listed."], "host_values": {"lattice_constants_Å": {"HSE06": [3.855], "r²SCAN+rVV10": [3.851], "rev-vdW-DF2": [3.877]}, "bonds_in_HSE06_Å": {"Bi–O": [2.3], "Bi–Cl": [3.06]}, "band_gap_eV": {"HSE06": 3.77, "screened hybrid": 4.93, "r²SCAN+rVV10": 3.2, "rev-vdW-DF2": 2.75, "r²SCAN+rVV10 with spin–orbit coupling": 2.85, "G₀W₀ from r²SCAN, on HSE06's structure": 4.82}, "valence_band_from_the_vacuum_eV": {"HSE06": -8.18, "screened hybrid": -8.81, "r²SCAN+rVV10": -7.71, "rev-vdW-DF2": -7.66, "r²SCAN+rVV10 with spin–orbit coupling": -7.74}, "static_screening_length_in_r²SCAN+rVV10_Å": 226.0, "carriers_trapped_by_the_perfect_sheet": {"about": "In the same cells and methods, the sheet with no defect was searched for a pair of holes or of electrons that traps itself, from joined atoms and broken bonds, and in HSE06 for a single carrier, from a few distortions. A positive depth means that they are lower trapped than in the band, and a negative one that the state is metastable. No barrier to trapping was calculated, and none of this was checked against a measurement.", "states": [{"carriers": "two electrons", "structure_in_HSE06": "Of the host's atoms, these have drawn together: Bi–Bi from 3.86 to 3.00 Å. Of the host's atoms, these have drawn apart: Bi–O from 2.30 to 2.90 Å and Bi–O from 2.30 to 2.91 Å.", "transition": "(0/-2)", "below_the_conduction_band_eV": {"HSE06": -0.48, "screened hybrid": 0.02, "r²SCAN+rVV10": -0.71}}, {"carriers": "a hole", "structure_in_HSE06": "No bond is made or broken. The largest moment is 0.16 μB, on Bi.", "transition": "(+1/0)", "above_the_valence_band_eV": {"HSE06": -0.05, "screened hybrid": 0.51}}, {"carriers": "two holes", "structure_in_HSE06": "One O lies 1.30 Å sideways from a site of O, with 1 O at 1.45 Å and 2 Bi at 2.29 Å. From it, that site's other neighbours are 3 O at 3.00 (×2) and 3.87 Å and 2 Bi at 3.45 Å.", "transition": "(+2/0)", "above_the_valence_band_eV": {"HSE06": 0.07, "screened hybrid": 0.5, "r²SCAN+rVV10": -0.53}}]}, "formation_energy_eV_per_formula_unit": {"HSE06": -3.67, "r²SCAN+rVV10": -4.31, "rev-vdW-DF2": -4.11}}, "formation_energy_when_neutral_eV": {"from solid In (I4/mmm) and solid Bi (R-3m)": {"HSE06": -0.26, "r²SCAN+rVV10": -0.27, "rev-vdW-DF2": 0.17}}, "charge_with_the_Fermi_level_at_mid_gap": {"HSE06": "0", "screened hybrid": "0", "r²SCAN+rVV10": "0", "rev-vdW-DF2": "0"}, "charges_stable_within_the_gap": {"HSE06": [2, 0, -2], "screened hybrid": [2, 0, -2]}, "charge_transition_levels": [{"transition": "(+2/0)", "caution": "Some of these results are doubtful; see the notes after them.", "from_the_vacuum_eV": {"HSE06": -7.86, "screened hybrid": -8.05, "r²SCAN+rVV10": -8.0, "rev-vdW-DF2": -7.93, "r²SCAN+rVV10 with spin–orbit coupling": -7.98}, "above_the_valence_band_eV": {"HSE06": 0.32, "screened hybrid": 0.75, "r²SCAN+rVV10": -0.29, "rev-vdW-DF2": -0.27, "r²SCAN+rVV10 with spin–orbit coupling": -0.25}, "below_the_conduction_band_eV": {"HSE06": 3.45, "screened hybrid": 4.18, "r²SCAN+rVV10": 3.49, "rev-vdW-DF2": 3.02, "r²SCAN+rVV10 with spin–orbit coupling": 3.09}, "notes_on_the_results": {"caution": ["At the charge +2 the carrier is lower when spread over the cell in r²SCAN+rVV10, where a higher state that holds it is counted. In HSE06 and the screened hybrid the two carriers come together (negative U), as no stable state was found at the charge +1."]}}, {"transition": "(0/-1)", "from_the_vacuum_eV": {"HSE06": -4.68, "screened hybrid": -4.7, "r²SCAN+rVV10": -4.67, "rev-vdW-DF2": -4.98, "r²SCAN+rVV10 with spin–orbit coupling": -4.7}, "above_the_valence_band_eV": {"HSE06": 3.49, "screened hybrid": 4.11, "r²SCAN+rVV10": 3.04, "rev-vdW-DF2": 2.68, "r²SCAN+rVV10 with spin–orbit coupling": 3.04}, "below_the_conduction_band_eV": {"HSE06": 0.27, "screened hybrid": 0.82, "r²SCAN+rVV10": 0.16, "rev-vdW-DF2": 0.07, "r²SCAN+rVV10 with spin–orbit coupling": -0.19}, "notes_on_the_results": {"caution": ["In HSE06 the charge -1 is never the lowest (negative U)."]}}, {"transition": "(-1/-2)", "from_the_vacuum_eV": {"HSE06": -5.13, "screened hybrid": -4.96, "r²SCAN+rVV10": -4.81, "rev-vdW-DF2": -5.25, "r²SCAN+rVV10 with spin–orbit coupling": -4.9}, "above_the_valence_band_eV": {"HSE06": 3.05, "screened hybrid": 3.85, "r²SCAN+rVV10": 2.9, "rev-vdW-DF2": 2.41, "r²SCAN+rVV10 with spin–orbit coupling": 2.84}, "below_the_conduction_band_eV": {"HSE06": 0.72, "screened hybrid": 1.08, "r²SCAN+rVV10": 0.3, "rev-vdW-DF2": 0.35, "r²SCAN+rVV10 with spin–orbit coupling": 0.01}, "notes_on_the_results": {"caution": ["In HSE06 the charge -1 is never the lowest (negative U)."]}}, {"transition": "(0/-2)", "from_the_vacuum_eV": {"HSE06": -4.91, "screened hybrid": -4.83, "r²SCAN+rVV10": -4.74, "rev-vdW-DF2": -5.11, "r²SCAN+rVV10 with spin–orbit coupling": -4.8}, "above_the_valence_band_eV": {"HSE06": 3.27, "screened hybrid": 3.98, "r²SCAN+rVV10": 2.97, "rev-vdW-DF2": 2.55, "r²SCAN+rVV10 with spin–orbit coupling": 2.94}, "below_the_conduction_band_eV": {"HSE06": 0.5, "screened hybrid": 0.95, "r²SCAN+rVV10": 0.23, "rev-vdW-DF2": 0.21, "r²SCAN+rVV10 with spin–orbit coupling": -0.09}}], "agreement_of_the_methods": "HSE06, r²SCAN+rVV10 and rev-vdW-DF2 disagree on the sign of the formation energy from the elements, and span 0.44 eV, or 163% of the largest. HSE06, screened hybrid, r²SCAN+rVV10 and rev-vdW-DF2 agree on its charge at mid-gap. From the vacuum, the 4 functionals' (+2/0) levels span 0.19 eV, or 5% of HSE06's gap. From the vacuum, the 4 functionals' (0/-1) levels span 0.31 eV, or 8% of HSE06's gap. From the vacuum, the 4 functionals' (-1/-2) levels span 0.44 eV, or 12% of HSE06's gap. From the vacuum, the 4 functionals' (0/-2) levels span 0.37 eV, or 10% of HSE06's gap.", "states": [{"charge": 2, "method": "HSE06", "net_spin_μB": 0, "structure": "One O lies 0.25 Å along the normal and 1.36 Å sideways from a site of O, with 1 O at 1.44 Å, 1 In at 2.14 Å and 1 Bi at 2.40 Å. From it, that site's other neighbours are 3 O at 3.05, 3.11 and 3.91 Å and 2 Bi at 3.45 and 3.55 Å. One In lies 0.21 Å outwards and 0.49 Å sideways from a site of Bi, with 3 O at 2.14 and 2.21 (×2) Å and 3 Cl at 2.50 (×2) and 2.57 Å. From it, that site's other neighbours are 1 O at 2.84 Å and 1 Cl at 3.85 Å. Those two sites are 2.30 Å apart. Of the host's atoms, these have drawn apart: Bi–Cl from 3.06 to 3.64 Å and Bi–Cl from 3.06 to 3.67 Å.", "Bader_charges_e": ["O -0.68", "In +1.87"], "one_electron_levels_in_the_gap_eV": {"HSE06": ["0.12: filled, 44% on O, 38% on Cl, 18% on Bi"], "r²SCAN+rVV10 with spin–orbit coupling": ["0.17 (×2): filled"]}, "charge_correction_eV": 2.12, "nearest_atoms": ["O -0.07 0.72 0.25", "In 1.17 -0.54 1.46", "O 0.79 1.82 -0.09", "O 0.86 -2.17 0.00", "O 2.80 -0.23 0.00", "Bi -1.25 1.95 -1.43", "Cl -0.74 -1.60 2.65", "Cl 2.27 1.35 2.69", "Bi -1.04 -2.30 -1.35", "Bi -3.21 -0.13 1.40", "O -2.89 -1.98 0.05", "Cl 2.75 -2.13 2.70", "O -3.00 1.74 -0.02", "Cl -1.32 2.09 2.80", "Cl -2.94 -0.13 -2.59", "O -1.14 3.71 -0.03", "Cl 0.93 -0.22 -2.66", "Bi 0.76 3.70 1.31", "Bi 2.82 1.65 -1.30", "Bi 2.74 -2.09 -1.28", "Bi 0.89 -4.12 1.22", "Bi 4.76 -0.22 1.22", "O -4.96 -0.16 0.09", "O -1.08 -4.06 -0.04", "O 2.69 3.61 0.02", "O 4.71 -2.13 -0.01", "O 2.77 -4.08 -0.01", "Bi -2.99 3.66 1.31", "Cl 0.78 3.72 -2.68", "Bi -4.91 -2.06 -1.20"], "next_states_found": [{"higher_by_eV": {"HSE06": 0.02}, "net_spin_μB": 0, "structure": "One O lies 1.88 Å from the sheet's middle plane, with 1 Cl at 1.66 Å and 1 In at 2.11 Å. One In lies 0.05 Å inwards and 0.35 Å sideways from a site of Bi, with 4 O at 2.12 (×2), 2.19 and 2.25 Å and 2 Cl at 2.57 and 2.60 Å. From it, that site's other neighbours are 2 Cl at 3.25 and 3.76 Å. A site of O is empty, and around it Bi–O is 2.26 (×2), 2.32 (×2), 2.36 and 2.38 Å, against 2.30 Å in the perfect sheet. Those two sites are 2.30 Å apart."}]}, {"charge": 0, "method": "HSE06", "net_spin_μB": 0, "structure": "One In lies 0.18 Å inwards from a site of Bi, with 4 O at 2.22 Å and 2 Cl at 2.55 Å. From it, that site's other neighbours are 2 Cl at 3.29 Å. Of the host's atoms, these have drawn apart: Bi–Cl from 3.06 to 3.79 Å (×2).", "Bader_charges_e": ["In +1.92"], "one_electron_levels_in_the_gap_eV": {"HSE06": [], "r²SCAN+rVV10 with spin–orbit coupling": []}, "nearest_atoms": ["In 0.00 0.00 1.06", "O 0.03 1.93 -0.05", "O 1.93 0.03 -0.05", "O -0.03 -1.93 -0.05", "O -1.93 -0.03 -0.05", "Cl 1.40 -1.40 2.67", "Cl -1.40 1.40 2.67", "Cl 2.04 2.04 2.62", "Cl -2.05 -2.05 2.62", "Bi 1.93 -1.93 -1.27", "Bi -1.93 1.93 -1.27", "Bi 1.92 1.92 -1.30", "Bi -1.92 -1.92 -1.30", "Cl 0.00 0.00 -2.69", "Bi -0.05 -3.82 1.23", "Bi -3.82 -0.05 1.23", "Bi 3.82 0.05 1.23", "Bi 0.05 3.82 1.23", "O -1.92 3.83 0.01", "O 1.92 -3.83 0.01", "O 3.83 -1.92 0.01", "O -3.83 1.92 0.01", "O 1.94 3.86 -0.02", "O 3.86 1.94 -0.02", "O -3.86 -1.94 -0.02", "O -1.94 -3.86 -0.02"], "next_states_found": [{"higher_by_eV": {"HSE06": 4.97}, "net_spin_μB": 0, "structure": "One O lies 0.23 Å from the sheet's middle plane, with 1 O at 1.45 Å, 1 In at 2.16 Å and 1 Bi at 2.38 Å. One In lies 0.22 Å outwards and 0.48 Å sideways from a site of Bi, with 3 O at 2.16, 2.18 and 2.21 Å and 3 Cl at 2.49, 2.52 and 2.59 Å. From it, that site's other neighbours are 1 O at 2.87 Å and 1 Cl at 3.77 Å. A site of O is empty, and around it Bi–O is 2.26, 2.32, 2.36 (×3) and 2.54 Å, against 2.30 Å in the perfect sheet. Those two sites are 2.30 Å apart. Of the host's atoms, these have drawn together: Bi–Bi from 3.71 to 3.16 Å. Of the host's atoms, these have drawn apart: Bi–Cl from 3.06 to 3.69 Å and Bi–Cl from 3.06 to 3.83 Å."}]}, {"charge": -1, "method": "HSE06", "net_spin_μB": 1, "structure": "One In lies on a site of Bi, with 4 O at 2.32 Å. From it, that site's other neighbours are 4 Cl at 3.17 Å.", "largest_moments_μB": ["In 0.58"], "Bader_charges_e": ["In +1.42"], "one_electron_levels_in_the_gap_eV": {"HSE06": ["2.18: up, filled, 51% on In, 26% on Cl, 20% on O"], "r²SCAN+rVV10 with spin–orbit coupling": ["2.04: filled"]}, "charge_correction_eV": 0.54, "nearest_atoms": ["In 0.00 0.00 1.22", "O 0.00 1.96 -0.01", "O -1.96 0.00 -0.01", "O 1.96 0.00 -0.01", "O 0.00 -1.96 -0.01", "Cl 2.00 2.00 2.66", "Cl -2.00 2.00 2.66", "Cl 2.00 -2.01 2.66", "Cl -2.00 -2.01 2.66", "Bi 1.91 1.91 -1.23", "Bi -1.91 1.91 -1.23", "Bi 1.91 -1.92 -1.23", "Bi -1.91 -1.92 -1.23", "Bi 0.00 3.82 1.26", "Bi 0.00 -3.82 1.26", "Bi 3.82 0.00 1.26", "Bi -3.82 0.00 1.26", "Cl 0.00 0.00 -2.67", "O 1.94 3.86 0.01", "O -1.94 3.86 0.01", "O 3.86 1.93 0.01", "O -3.86 1.93 0.01", "O 3.86 -1.94 0.01", "O -3.86 -1.94 0.01", "O 1.94 -3.86 0.01", "O -1.94 -3.86 0.01"]}, {"charge": -2, "method": "HSE06", "net_spin_μB": 0, "structure": "One In lies 0.67 Å outwards from a site of Bi, with 4 O at 2.84 Å, 4 Cl at 3.14 Å and 4 Bi at 3.91 Å.", "Bader_charges_e": ["In +0.85"], "one_electron_levels_in_the_gap_eV": {"HSE06": ["1.49: filled, 51% on In, 29% on Cl, 16% on O"], "r²SCAN+rVV10 with spin–orbit coupling": ["1.63 (×2): filled"]}, "charge_correction_eV": 2.19, "nearest_atoms": ["In 0.00 0.00 1.99", "O 0.00 -2.05 0.02", "O 2.05 0.00 0.02", "O -2.05 0.00 0.02", "O 0.00 2.05 0.02", "Cl 2.14 2.14 2.81", "Cl 2.14 -2.14 2.81", "Cl -2.15 2.14 2.81", "Cl -2.14 -2.14 2.81", "Bi 1.88 -1.88 -1.14", "Bi -1.88 1.88 -1.14", "Bi -1.88 -1.88 -1.14", "Bi 1.88 1.88 -1.14", "Bi 0.00 -3.84 1.29", "Bi -3.84 0.00 1.29", "Bi 0.00 3.84 1.29", "Bi 3.84 0.00 1.29", "Cl 0.00 0.00 -2.60", "O -1.96 -3.89 0.07", "O 1.96 3.88 0.07", "O 1.96 -3.89 0.07", "O 3.88 -1.96 0.07", "O -3.89 1.96 0.07", "O -1.96 3.88 0.07", "O -3.89 -1.96 0.07", "O 3.88 1.96 0.07"]}], "run_times": ["r²SCAN+rVV10 single point in our DFT code (54 atoms): 20 s on 4 vCPUs (AMD EPYC).", "r²SCAN+rVV10 rough relaxations of the search, up to eight in turn, in our DFT code, 17 runs (54 atoms): 45 to 1,037 s each on 4 vCPUs (AMD EPYC, Intel Xeon).", "relaxations with a learned potential, and not DFT (54 atoms): 11 s on one shared H100.", "relaxations with the learned potential PET-MAD, and not DFT (54 atoms): 157 s on 16 vCPUs (Intel Xeon).", "r²SCAN+rVV10 single point in our DFT code, 6 runs (150 atoms): 66 to 385 s each on 16 vCPUs (AMD EPYC, Intel Xeon).", "r²SCAN+rVV10 relaxation in our DFT code, 8 runs (150 atoms): 197 to 414 s each on 16 vCPUs (AMD EPYC, Intel Xeon).", "HSE06 single point in our DFT code (150 atoms): 15 s on one H200.", "HSE06 relaxation in our DFT code, 13 runs (150 atoms): 16 to 52 s each on one H100.", "HSE06 search for a lower electronic state in our DFT code, 5 runs (150 atoms): 52 to 58 s each on one H100.", "r²SCAN+rVV10 search for a lower electronic state in our DFT code, 5 runs (150 atoms): 181 to 818 s each on 16 vCPUs (AMD EPYC, Intel Xeon).", "screened hybrid single point in our DFT code (150 atoms): 45 s on one H200.", "screened hybrid single point with a search for a lower electronic state in our DFT code, 4 runs (150 atoms): 55 to 123 s each on one H100.", "rev-vdW-DF2 single point in our DFT code (150 atoms): 45 s on 16 vCPUs (AMD EPYC).", "rev-vdW-DF2 relaxation with a search for a lower electronic state in our DFT code, 4 runs (150 atoms): 108 to 911 s each on 16 vCPUs (AMD EPYC, Intel Xeon).", "r²SCAN+rVV10 spin–orbit single point in our DFT code (150 atoms): 15 s on one H200.", "r²SCAN+rVV10 spin–orbit single point with a search for a lower electronic state in our DFT code, 4 runs (150 atoms): 17 to 41 s each on one H100."]}